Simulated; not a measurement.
{"material": "amorphous Ge₂₅Sb₉Se₆₁Te₅", "nominal_atomic_percent": {"Ge": 25.0, "Sb": 9.0, "Se": 61.0, "Te": 5.0}, "how_its_cells_were_made": "A learned potential (a NEP) cooled 6 melts of about 100 atoms (starting temperature 1200 K) at 0.7 K/ps, under 0.3 GPa, and another, PET-MAD, annealed them. VASP, in r²SCAN+rVV10 without spin, then relaxed each glass's atoms and volume at 0 K. The melts were cooled under a load, which was chosen to bring six trial glasses near their measured densities. So fast a quench leaves more disorder than a real glass has, and the composition may really crystallise or unmix.", "cells": 6, "density": {"method": "The volume that VASP's r²SCAN+rVV10 gave after the learned potential's quench.", "known_error": "It was about 4% under the measured density in 32 chalcogenide glasses and films.", "g_per_cm3": 4.52}, "thermal_conductivity": {"method": "Calculated by the harmonic theory of Allen and Feldman, in r²SCAN+rVV10 without spin, by our plane-wave PAW DFT code. That relaxed each cell's atoms again at its volume, to 0.003 eV/Å, and found its force constants by perturbation theory, at 300 eV and Γ. They were interpolated to 4×4×4 wavevectors, with the long-ranged forces of the Born charges. A mode's diffusivity sums its couplings to the others by the heat flux, and we gave that sum's delta function a Gaussian's standard deviation of 0.38 to 0.4 meV, which is four spacings of the lower half of the modes. The modes have Bose–Einstein statistics, and the structure is frozen at every temperature. Anharmonicity, the long free paths of sound waves, any electrons' heat and a film's interfaces are left out.", "known_error": "It usually reads low, and it failed its check on changes. For about 35 chalcogenide glasses and films at room temperature, it gave a median of about 0.75 of the measured value, and 0.6 to 1.15 for eight in ten. Most bulk selenides read about 0.7, as did Ge₂Sb₂Te₅, the best-measured film, while one laboratory's films and two Te-rich glasses mostly read high. It followed the changes among bulk Ge–Ga–Se glasses, but among like tellurides it did worse than assuming none. Other temperatures are unchecked, and many such glasses soften or crystallise below 600 K.", "numerical_tests": "In tests on about ten chalcogenide cells, another k-point moved the value at 300 K by up to 4%, and the recommended 500 eV by about 1% at most. Leaving out the Born charges' forces lowered it by 2 to 6%. VASP's force constants, with our own sum, gave 7% more in one cell. Twice the atoms moved GeSe₂'s by −1 ± 3%.", "cautions": ["Some of these results are doubtful; see the notes after them."], "at_300_k_w_per_m_k": 0.144, "its_standard_error_over_the_cells": 0.003, "by_cell_at_300_k_w_per_m_k": {"1": 0.144, "2": 0.141, "3": 0.145, "4": 0.137, "5": 0.143, "6": 0.157}, "thermal_diffusivity_at_300_k_mm2_per_s": 0.113, "by_temperature_w_per_m_k": {"100 K": 0.129, "150 K": 0.137, "200 K": 0.141, "250 K": 0.143, "300 K": 0.144, "400 K": 0.145, "500 K": 0.146, "600 K": 0.146}, "notes_on_the_results": {"cautions": ["In cells 1 and 5, some interpolated modes away from Γ are imaginary, and are left out."]}}, "minimum_thermal_conductivity": {"method": "Cahill and Pohl's formula, for comparison, with the speeds of sound from Voigt's averages of VASP's r²SCAN+rVV10 elastic constants. For those a learned potential proposed how the ions follow a strain.", "known_error": "It reads high. For about 35 chalcogenides, the value at 300 K was a median 1.3 times the measured one, and 1.1 to 2.1 for eight in ten. Such cells' Young's moduli average about 14% under the measured ones, so the speeds are probably a little low.", "longitudinal_and_transverse_speeds_km_per_s": [2.21, 1.21], "at_300_k_w_per_m_k": 0.26, "at_high_temperature_w_per_m_k": 0.26}, "thermodynamics": {"method": "Our harmonic sums over the same r²SCAN+rVV10 modes of our DFT code, at constant volume.", "known_error": "They weren't checked against measurements. They leave out anharmonicity, expansion, the glass transition and the configurational entropy.", "heat_capacity_j_per_g_k": {"100 K": 0.206, "150 K": 0.246, "200 K": 0.266, "250 K": 0.276, "300 K": 0.283, "400 K": 0.289, "500 K": 0.292, "600 K": 0.294}, "vibrational_entropy_at_300_k_j_per_k_and_mole_of_atoms": 41.2, "zero_point_energy_mev_per_atom": 26.8}, "vibrations": {"method": "Our sums over the same harmonic r²SCAN+rVV10 modes and Allen–Feldman diffusivities of our DFT code, with the cells pooled. A participation ratio is 1 where all atoms share a mode's energy equally.", "known_error": "They weren't checked against measurements. In four cells of various glasses, VASP's wavenumbers agreed within about 5 cm⁻¹ (root mean square). So small a cell describes the lowest band poorly, and overstates a localised mode's participation ratio.", "columns": ["per cent of the modes", "their mean diffusivity in mm²/s", "per cent of the conductivity at 300 K", "their mean participation ratio at Γ", "per cent of the infrared intensity at Γ, by the Born charges of every cell"], "by_wavenumber_per_cm": {"0 to 20": [2.6, 0.473, 11.3, 0.36, 0.1], "20 to 40": [8.3, 0.288, 22.3, 0.44, 0.7], "40 to 60": [10.4, 0.21, 20.2, 0.45, 1.7], "60 to 80": [11.7, 0.157, 16.9, 0.44, 2.6], "80 to 100": [10.9, 0.113, 11.3, 0.42, 3.6], "100 to 120": [7.4, 0.076, 5.1, 0.34, 3.6], "120 to 140": [5.0, 0.049, 2.2, 0.25, 2.9], "140 to 160": [2.5, 0.024, 0.5, 0.14, 3.2], "160 to 180": [3.1, 0.018, 0.5, 0.09, 6.5], "180 to 200": [6.8, 0.027, 1.6, 0.15, 10.6], "200 to 220": [6.6, 0.023, 1.3, 0.13, 7.5], "220 to 240": [3.3, 0.008, 0.2, 0.06, 5.4], "240 to 260": [5.0, 0.045, 1.9, 0.14, 22.6], "260 to 280": [5.7, 0.042, 1.9, 0.17, 11.7], "280 to 300": [6.3, 0.031, 1.5, 0.16, 9.8], "300 to 320": [4.3, 0.032, 1.1, 0.13, 7.4], "320 to 340": [0.2, 0.004, 0.0, 0.04, 0.2]}}, "dielectric_response": {"method": "Perturbation theory in r²SCAN+rVV10 by our DFT code, on one shifted k-point, with the ions' part from the harmonic modes at Γ. One soft mode can dominate that part in a cell, so these are medians over every cell.", "known_error": "These weren't checked against measurements, and defect levels in a quenched cell's gap can inflate them. In 99 chalcogenide cells the electronic constant was a median 6% above that of a method in VASP, and the static one 9%. In cells 3 and 4, the program warned that the k-points may be too few for this response.", "electronic_dielectric_constant": 7.4, "static_dielectric_constant": 11.6, "mean_born_charges_e": {"Ge": 2.42, "Sb": 2.65, "Se": -1.35, "Te": -0.22}}, "run_times": ["r²SCAN+rVV10 relaxation, perturbation theory with a field and Allen–Feldman sums in our DFT code, 6 runs (98 to 102 atoms): 1,100 to 2,781 s each on 16 vCPUs (AMD EPYC)."]}